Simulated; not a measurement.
{"material": "Pb(111) on Ti-ended PbTiO₃(100) (tetragonal perovskite structure)", "family": "metal films on oxides and halides", "design": {"metal": "Pb(111)", "substrate": "PbTiO3(100):Ti"}, "interface": "Pb(111) on Ti-ended PbTiO₃(100) (tetragonal perovskite structure)", "metal_structure": "fcc", "model": "A clean film on a clean face, at 0 K. It is strained to a common cell with at least six of its atoms to a layer, and never to a smaller one or a multiple of that, even where the two lattices match, so it usually meets the face at many different sites. The work of adhesion is the work to part them, or twice the metal's surface energy if that is less. The contact angle follows from it by the Young–Dupré equation.", "method": "r²SCAN+rVV10 with PAW at 450 eV, in the DFT code. The learned potential PET-MAD searched for the face's reconstruction and the film's placing, and DFT relaxed the lowest that it found, with the ceramic's lower half held and the film's outer layers rigid. There is no dipole correction. Each material's crystal and surface energy, and an insulator's band edges, were calculated once beforehand, and aren't among this design's timed runs.", "check_against_measurements": {"summary": "The work of adhesion was compared with published wetting, mostly read at second hand (Harding 1970, Ogino 1973, Li 1992, Gladkikh 2015, and others). Nearly all is of liquid drops, whose works were divided by 0.78, the median ratio of the liquids' measured tensions to the calculated surface energies. On 46 pairs, changes were 0.73 J/m² off, against 0.84 for predicting none, but changes of substrate alone were no better than predicting none, and Fe, Co and Ni on silica came out about 1 J/m² too low. So the least change is supported only for a change of metal. A single contact angle, fitted to all pairs, does better, at 0.60. Pairs that reacted in the laboratory were left out, though some are allowed here, such as Ti on MgO. The angle was not scored, and the height and the barrier are unchecked. Three pairs that were found later, on Y₂O₃ and BaTiO₃, were missed by 0.4 to 0.6 J/m², and leave those figures nearly as they are. Only 16 of the listed crystals were compared, so the rest are unchecked, as are films of Sb, Bi and compounds.", "properties": {"work of adhesion": {"bar": "missed, with an error in a change of 0.73 J/m² where at most 0.45 was allowed, and 73% of signs right where 80% were needed", "least_change_taken_as_resolved": "0.8 J/m²"}}, "failed": {"a work of adhesion's change between two substrates": "an error in a change of 0.68 J/m², against a bar of 0.45 and 0.60 for predicting no change"}}, "warnings": ["This face's ending names its highest atoms, or an ionic crystal's highest cation, which needn't make up its whole outer plane.", "A barrier below about 1 eV may be no barrier at all, since r²SCAN's Fermi level stops near its own conduction edge, which lies up to 0.8 eV below HSE06's.", "There is no Hubbard U, and no spin unless the metal is a magnet, so electrons that pass to the oxide's cations are poorly described.", "There is no spin–orbit coupling, which weakens the bonds of metallic bismuth, and lowers the conduction edge of a compound of lead or bismuth."], "work_of_adhesion_J_per_m2": 0.57, "work_to_part_J_per_m2": 0.57, "work_to_part_before_sides_relax_J_per_m2": 0.63, "work_to_part_by_PET_MAD_J_per_m2": 0.26, "given_back_as_sides_relax_J_per_m2": {"film": 0.03, "ceramic": 0.02}, "contact_angle_degrees": 77, "metal_surface_energy_J_per_m2": 0.47, "ceramic_surface_energy_mean_of_both_faces_J_per_m2": 1.07, "first_layer_above_highest_ceramic_atom_angstrom": 2.77, "first_layer_to_nearest_ceramic_atom": {"Pb–Ti": {"least_angstrom": 3.27, "mean_angstrom": 3.41, "film_atoms": 8, "film_atoms_near_the_least": 7, "near_means_within_angstrom": 0.35}, "Pb–O": {"least_angstrom": 2.63, "mean_angstrom": 2.99, "film_atoms": 8, "film_atoms_near_the_least": 4, "near_means_within_angstrom": 0.35}, "Pb–Pb": {"least_angstrom": 4.59, "mean_angstrom": 4.96, "film_atoms": 8, "film_atoms_near_the_least": 4, "near_means_within_angstrom": 0.35}}, "in_the_top_angstrom_of_a_cell_of_the_bare_face": "2 O and 1 Ti", "area_angstrom2": 81.7, "film_principal_strains": [0.026, -0.0639], "angle_as_laid_between_film_shortest_in_plane_bond_and_face_shortest_repeat_degrees": 8.8, "k_mesh": [3, 3, 1], "electron_barrier_with_HSE06_edges_eV": 0.8, "ceramic_HSE06_gap_on_its_mesh_eV": 2.93, "barrier_range_over_the_middle_atoms_eV": 0.21, "barrier_definition": "The bulk's HSE06 conduction edge, lined up on the electrostatic potential at the slab's middle atoms, less the slab's r²SCAN+rVV10 Fermi level. The range is the span of those atoms' line-ups. That span is between single sites of a thin, relaxed slab, and isn't the mean's error. In 173 test designs the innermost atoms alone moved the mean by at most about 0.25 eV.", "bulk_HSE06_and_r2SCAN_edges_seconds_on_16_CPUs": 9, "crystals": ["PbTiO₃ is indexed in P4mm, with a = 3.874 Å, c = 4.215 Å, as DFT relaxed it. It started from the Crystallography Open Database's entry 2107521, which PET-MAD relaxed first."], "structure_relaxed_by_PET_MAD": {"cell_angstrom": [[-7.749, 4.215, 0.0], [-3.874, -8.43, 0.0], [0.0, 0.0, 32.52]], "elements": ["Ti", "Ti", "Ti", "Ti", "Ti", "O", "O", "O", "O", "O", "O", "O", "O", "O", "O", "Pb", "Pb", "Pb", "Pb", "Pb", "O", "O", "O", "O", "O", "Ti", "Ti", "Ti", "Ti", "Ti", "O", "O", "O", "O", "O", "O", "O", "O", "O", "O", "Pb", "Pb", "Pb", "Pb", "Pb", "O", "O", "O", "O", "O", "Ti", "Ti", "Ti", "Ti", "Ti", "O", "O", "O", "O", "O", "O", "O", "O", "O", "O", "Pb", "Pb", "Pb", "Pb", "Pb", "O", "O", "O", "O", "O", "Pb", "Pb", "Pb", "Pb", "Pb", "Pb", "Pb", "Pb", "Pb", "Pb", "Pb", "Pb", "Pb", "Pb", "Pb", "Pb", "Pb", "Pb", "Pb", "Pb", "Pb", "Pb", "Pb", "Pb", "Pb", "Pb", "Pb", "Pb", "Pb", "Pb", "Pb", "Pb"], "positions_angstrom": [[-5.819, -6.163, 15.062], [-5.81, -1.937, 15.062], [-9.704, -1.894, 15.059], [-1.924, -1.986, 15.069], [-5.806, 2.223, 15.076], [-1.927, 0.512, 15.091], [-5.832, -3.695, 15.151], [-9.686, -3.657, 15.16], [-1.938, -3.735, 15.128], [-5.797, 0.479, 15.098], [-7.747, -5.85, 15.24], [-7.737, -1.592, 15.285], [-3.88, -5.823, 15.234], [-3.862, -1.637, 15.304], [-7.74, 2.562, 15.261], [-7.767, -4.175, 13.365], [-7.73, 0.042, 13.274], [-3.895, -4.178, 13.295], [-3.842, 0.041, 13.309], [-3.862, -8.393, 13.373], [-5.817, -5.811, 13.231], [-5.803, -1.633, 13.236], [-9.673, -1.616, 13.23], [-1.943, -1.636, 13.246], [-5.811, 2.607, 13.248], [-5.818, -6.162, 11.242], [-5.805, -1.956, 11.235], [-9.686, -1.955, 11.236], [-1.929, -1.95, 11.24], [-5.81, 2.274, 11.245], [-1.943, 0.507, 11.297], [-5.805, -3.714, 11.276], [-9.687, -3.713, 11.279], [-1.931, -3.711, 11.283], [-5.812, 0.51, 11.297], [-7.75, -5.798, 11.287], [-7.743, -1.578, 11.29], [-3.872, -5.793, 11.294], [-3.871, -1.583, 11.289], [-7.749, 2.629, 11.293], [-7.749, -4.238, 9.332], [-7.749, -0.023, 9.332], [-3.874, -4.238, 9.332], [-3.874, -0.023, 9.332], [-7.749, 4.192, 9.332], [-5.812, -5.821, 9.332], [-5.812, -1.606, 9.332], [-9.686, -1.606, 9.332], [-1.937, -1.606, 9.332], [-5.812, 2.609, 9.332], [-5.812, -6.198, 7.343], [-5.812, -1.983, 7.343], [-9.686, -1.983, 7.343], [-1.937, -1.983, 7.343], [-5.812, 2.232, 7.343], [-1.935, 0.454, 7.339], [-5.81, -3.761, 7.339], [-9.684, -3.761, 7.339], [-1.935, -3.761, 7.339], [-5.81, 0.454, 7.339], [-7.748, -5.8, 7.377], [-7.748, -1.585, 7.377], [-3.874, -5.8, 7.377], [-3.874, -1.585, 7.377], [-7.748, 2.63, 7.377], [-7.752, -4.431, 5.5], [-7.752, -0.216, 5.5], [-3.878, -4.431, 5.5], [-3.878, -0.216, 5.5], [-7.752, 3.999, 5.5], [-5.811, -5.811, 5.501], [-5.811, -1.596, 5.501], [-9.686, -1.596, 5.501], [-1.937, -1.596, 5.501], [-5.811, 2.619, 5.501], [-4.06, -1.429, 18.019], [-8.423, 2.254, 18.269], [-5.03, 1.711, 18.331], [-6.444, -4.06, 18.074], [-3.087, -4.603, 18.144], [-7.494, -0.94, 17.943], [-5.505, -7.251, 18.298], [-9.853, -3.585, 18.118], [-5.725, -0.142, 21.044], [-2.337, -0.669, 21.126], [-6.673, 3.036, 21.145], [-8.094, -2.75, 20.979], [-4.735, -3.284, 21.025], [-9.104, 0.389, 21.037], [-7.131, -5.91, 21.071], [-3.722, -6.433, 21.031], [-7.512, 1.099, 24.16], [-4.122, 0.572, 24.16], [-0.732, 0.045, 24.16], [-9.934, -1.535, 24.16], [-6.544, -2.062, 24.16], [-3.154, -2.589, 24.16], [-8.965, -4.697, 24.16], [-5.575, -5.224, 24.16], [-4.607, -1.36, 27.02], [-8.965, 2.328, 27.02], [-5.575, 1.802, 27.02], [-7.028, -3.994, 27.02], [-3.638, -4.521, 27.02], [-7.997, -0.833, 27.02], [-6.06, -7.155, 27.02], [-10.418, -3.467, 27.02]]}, "structure_relaxed_by_DFT": {"cell_angstrom": [[-7.749, 4.215, 0.0], [-3.874, -8.43, 0.0], [0.0, 0.0, 32.52]], "elements": ["Ti", "Ti", "Ti", "Ti", "Ti", "O", "O", "O", "O", "O", "O", "O", "O", "O", "O", "Pb", "Pb", "Pb", "Pb", "Pb", "O", "O", "O", "O", "O", "Ti", "Ti", "Ti", "Ti", "Ti", "O", "O", "O", "O", "O", "O", "O", "O", "O", "O", "Pb", "Pb", "Pb", "Pb", "Pb", "O", "O", "O", "O", "O", "Ti", "Ti", "Ti", "Ti", "Ti", "O", "O", "O", "O", "O", "O", "O", "O", "O", "O", "Pb", "Pb", "Pb", "Pb", "Pb", "O", "O", "O", "O", "O", "Pb", "Pb", "Pb", "Pb", "Pb", "Pb", "Pb", "Pb", "Pb", "Pb", "Pb", "Pb", "Pb", "Pb", "Pb", "Pb", "Pb", "Pb", "Pb", "Pb", "Pb", "Pb", "Pb", "Pb", "Pb", "Pb", "Pb", "Pb", "Pb", "Pb", "Pb", "Pb"], "positions_angstrom": [[-5.825, -6.163, 15.035], [-5.814, -1.957, 15.034], [-9.711, -1.934, 15.032], [-1.929, -1.979, 15.043], [-5.814, 2.24, 15.04], [-1.937, 0.51, 15.054], [-5.832, -3.715, 15.118], [-9.693, -3.694, 15.098], [-1.942, -3.73, 15.09], [-5.811, 0.487, 15.057], [-7.748, -5.857, 15.166], [-7.749, -1.609, 15.243], [-3.874, -5.836, 15.186], [-3.876, -1.64, 15.224], [-7.745, 2.564, 15.181], [-7.766, -4.185, 13.312], [-7.745, 0.047, 13.28], [-3.882, -4.18, 13.277], [-3.864, 0.048, 13.33], [-3.881, -8.391, 13.339], [-5.805, -5.809, 13.204], [-5.821, -1.635, 13.212], [-9.67, -1.611, 13.205], [-1.947, -1.629, 13.216], [-5.81, 2.608, 13.209], [-5.816, -6.172, 11.233], [-5.808, -1.958, 11.229], [-9.684, -1.961, 11.228], [-1.939, -1.952, 11.235], [-5.816, 2.262, 11.235], [-1.941, 0.496, 11.267], [-5.807, -3.721, 11.25], [-9.683, -3.722, 11.253], [-1.936, -3.717, 11.261], [-5.818, 0.498, 11.268], [-7.749, -5.811, 11.266], [-7.748, -1.593, 11.258], [-3.871, -5.807, 11.268], [-3.877, -1.598, 11.262], [-7.752, 2.617, 11.266], [-7.749, -4.238, 9.332], [-7.749, -0.023, 9.332], [-3.874, -4.238, 9.332], [-3.874, -0.023, 9.332], [-7.749, 4.192, 9.332], [-5.812, -5.821, 9.332], [-5.812, -1.606, 9.332], [-9.686, -1.606, 9.332], [-1.937, -1.606, 9.332], [-5.812, 2.609, 9.332], [-5.812, -6.198, 7.343], [-5.812, -1.983, 7.343], [-9.686, -1.983, 7.343], [-1.937, -1.983, 7.343], [-5.812, 2.232, 7.343], [-1.935, 0.454, 7.339], [-5.81, -3.761, 7.339], [-9.684, -3.761, 7.339], [-1.935, -3.761, 7.339], [-5.81, 0.454, 7.339], [-7.748, -5.8, 7.377], [-7.748, -1.585, 7.377], [-3.874, -5.8, 7.377], [-3.874, -1.585, 7.377], [-7.748, 2.63, 7.377], [-7.752, -4.431, 5.5], [-7.752, -0.216, 5.5], [-3.878, -4.431, 5.5], [-3.878, -0.216, 5.5], [-7.752, 3.999, 5.5], [-5.811, -5.811, 5.501], [-5.811, -1.596, 5.501], [-9.686, -1.596, 5.501], [-1.937, -1.596, 5.501], [-5.811, 2.619, 5.501], [-4.164, -1.408, 17.932], [-8.521, 2.251, 18.128], [-5.114, 1.709, 18.192], [-6.604, -4.061, 17.924], [-3.252, -4.6, 17.908], [-7.603, -0.906, 17.772], [-5.62, -7.255, 18.154], [-9.986, -3.571, 18.056], [-5.835, -0.157, 20.846], [-2.436, -0.684, 20.907], [-6.756, 3.019, 20.904], [-8.165, -2.723, 20.811], [-4.847, -3.286, 20.815], [-9.23, 0.373, 20.808], [-7.198, -5.897, 20.854], [-3.785, -6.412, 20.825], [-7.429, 1.126, 23.809], [-4.039, 0.6, 23.809], [-0.649, 0.073, 23.809], [-9.851, -1.508, 23.809], [-6.46, -2.035, 23.809], [-3.07, -2.562, 23.809], [-8.882, -4.669, 23.809], [-5.492, -5.196, 23.809], [-4.523, -1.332, 26.669], [-8.882, 2.356, 26.669], [-5.492, 1.829, 26.669], [-6.945, -3.967, 26.669], [-3.555, -4.494, 26.669], [-7.913, -0.806, 26.669], [-5.976, -7.128, 26.669], [-10.335, -3.44, 26.669]]}, "run_times": ["search of a film's placings with PET-MAD (107 atoms): 81 s on 16 vCPUs (AMD EPYC).", "r²SCAN+rVV10 relaxation of a slab, 5 runs (32 to 107 atoms): 36 to 285 s each on 16 vCPUs (AMD EPYC).", "r²SCAN+rVV10 levels of a slab (107 atoms): 76 s on 16 vCPUs (AMD EPYC)."]}